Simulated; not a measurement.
{"formula": "MgHgSn2P4", "space_group": "I-4", "property": "point defect", "of": {"defect": "Sn vacancy", "site": ["Sn", "2d", 0, 0.5, 0.75]}, "method": {"name": "r²SCAN+rVV10 supercell at one k-point, searched from several starting structures in PBEsol, corrected for its size, and set against HSE06's band edges", "program": "VASP 6.6.1, with our DFT code for the band edges and the permittivity, and pydefect 0.10.1 for the correction"}, "notes": ["Charges from +2 to −4 were calculated, in a supercell of 48 atoms whose images lie 10.9 Å apart. There, at one mean-value k-point, away from Γ, VASP relaxed 44 defect structures with PBEsol, and then, with r²SCAN+rVV10, the best at each charge that the defect held. A relaxation stops, often at its first step in the second functional, once it is predicted to gain under 4 meV more in the first or 8 meV in the second, and that gain is counted. One that runs out of steps may have up to 50 meV left. The size correction (after Kumagai and Oba) uses a static permittivity of 13.6 to 13.9 by axis. Of two sites it is on the one that is lowest at a charge of −4, by 0.22 eV in PBEsol. Its other charges were started only there, and on another site its levels may differ.", "The remaining notes are on the crystal's structure and ground state.", "Without spin–orbit coupling, a narrow gap in r²SCAN+rVV10 of a compound of Sb, Te, Hg or Tl can be too wide as well as too narrow."], "caution": "Some of these results are doubtful; see the notes after them.", "values": {"host_band_gap_eV": 1.35, "stable_charges": [2, 1, 0], "transition_levels": [{"charges": "+2/+1", "above_valence_band_eV": 0.26, "below_conduction_band_eV": 1.09}, {"charges": "+1/0", "above_valence_band_eV": 0.31, "below_conduction_band_eV": 1.04}], "formation_energy_with_fermi_level_at_valence_band_top_eV": {"+2": 1.22, "+1": 1.47, "0": 1.78, "-1": 3.32, "-2": 4.59, "-3": 6.74}, "formation_energy_with_fermi_level_in_mid_gap_eV": 1.78, "growth_for_these_energies": {"favours_the_defect": "most", "chemical_potentials_from_elements_at_0_K_eV": {"Sn": 0.0}, "in_equilibrium_with": ["the phases into which the crystal would decompose, in its place", "elemental Sn"]}, "unpaired_electrons": {"+2": 0, "+1": 1, "0": 0}, "capture_of_a_carrier": {"charge_before": 1, "captures": "electron", "zero_phonon_line_eV": 1.04, "relaxation_energy_eV": 0.17, "mean_phonon_energy_meV": 34, "huang_rhys_factor": 4.9, "classical_barrier_to_nonradiative_capture_eV": 1.14, "emission_peak_if_radiative_eV": 0.87, "emission_width_at_300_K_eV": 0.23}}, "structure": {"cell": {"a": 5.889, "c": 11.505}, "sites": [["Mg", "2a", 0, 0, 0], ["Hg", "2c", 0, 0.5, 0.25], ["Sn", "2b", 0, 0, 0.5], ["Sn", "2d", 0, 0.5, 0.75], ["P", "8g", 0.2457, 0.2527, 0.6237]], "relaxed_in": "r²SCAN+rVV10", "starting_structure": "a calculated one from the Open Quantum Materials Database"}, "ground_state": {"method": "r²SCAN+rVV10", "program": "our DFT code", "energy_above_hull_meV_per_atom": 43, "magnetic_order": "none"}, "notes_on_the_results": {"notes": ["Aligned by the mean electrostatic potential, HSE06's valence-band top lies 0.23 eV below r²SCAN+rVV10's, and its conduction-band bottom 0.13 eV above r²SCAN+rVV10's, whose gap is 0.98 eV with the supercell's settings. These values leave out spin–orbit coupling, which narrows the ground state's gap by 0.02 eV. Unless it is said below, a deep level stays put while those edges move, so its depth changes by that edge's shift.", "No negative state was found to be stable in the gap (though the crossing (0/−2) lies only 0.05 eV inside the conduction band).", "At a charge of 0, one P atom nearby moves 2.5 Å, into the empty site, and then has 3 P at 2.23 to 2.26 Å. At a charge of +1, with one unpaired electron and 58% of the atoms' spin on four P and one Sn, one P atom nearby moves 2.6 Å, into the empty site, and then has 3 P at 2.20 to 2.23 Å. At a charge of +2, one P atom nearby moves 2.5 Å, into the empty site, and then has 3 P at 2.23 to 2.25 Å.", "At a charge of −2 it or the atoms near it can rearrange, but the best such structure that was found misses being stable by 0.11 eV where it comes nearest: one P atom nearby moves 2.5 Å, into the empty site, and then has 3 P at 2.23 to 2.27 Å.", "These energies put the crystal 43 meV per atom above its competing phases of other formulas, so it is taken as level with them, which narrows the chemical potentials' range or fixes them.", "At a charge of +1 the defect can capture an electron from the conduction-band bottom, which frees 1.04 eV. The atoms then move, by 2.2 amu^½ Å in mass-weighted distance, and give 0.17 eV to phonons, so the emission peaks at 0.87 eV. Of that relaxation, 0.04 eV is the correction for the cell's size, mostly for the ions' polarisation beyond it. The motion and its forces are only those within the cell. By the forces that set off that motion, the phonons' mean energy is 34 meV, and so the Huang–Rhys factor is 4.9. That makes the band 0.18 eV wide at half its height in the cold, and 0.23 eV at 300 K. The two states' parabolas cross 1.1 eV up, which is the classical barrier to capture without light. Any error in HSE06's gap passes into these energies. Stiff modes rule the phonons' mean energy, so the Huang–Rhys factor is a lower bound. In our tests in GaN, this method's emission peaks were 0.15 to 0.9 eV too low.", "At a charge of −2 or above, the vacancy's holes can bond the anions around it in many ways. So further starting structures brought those anions together, or moved one towards the empty site. The most promising new structures, if any, were also relaxed in r²SCAN+rVV10, and count where it finds them clearly lower. A still lower one isn't ruled out. That near the valence-band top, and at so high a charge, (+2/+1) may not lie in the gap at all, given the error of the correction for the cell's size.", "With the Fermi level at the valence-band top, the formation energy is 8.68 eV at a charge of −4. By these runs that charge is never stable, and in a larger cell the defect may not keep it.", "The size correction reaches 1.7 eV, so the energy at a charge of −3 is less sure. The charge +1 is stable by only 0.03 eV, which is within this method's error, so it may not be stable at all. At a charge of 0, +1 and +2 it has in effect become P on Sn's site beside a vacancy of P. No barrier to that change was calculated, so a plain vacancy may persist, with other levels. Only the nearest neighbours are listed, so longer bonds may be left out."], "on_the_method": {"known_error": "This sort of defect wasn't checked systematically, but donors' levels deeper than 0.1 eV were 0.4 eV from measured ones on average, and anion vacancies' 0.6 eV; formation energies were 0.5 eV off for Schottky and Frenkel pairs, nearly all in halides, and a like calculation of neutral oxygen vacancies was 0.8 eV off."}}, "run_times": {"this_property": ["Our DFT code, r²SCAN single point, 2 runs (8 atoms): 6 s (4×4×4 k-mesh) and 10 s (200 k-points) on 4 vCPUs (AMD EPYC).", "Our DFT code, r²SCAN single point with band energies, 2 runs (8 atoms, 4×4×4 k-mesh): 6 s (bands at 18 k-points) and 11 s (bands at 62 k-points) on 4 vCPUs (AMD EPYC).", "Our DFT code, HSE06 single point with band energies (8 atoms, 75 k-points, bands at 2 k-points): 27 s on 16 vCPUs (AMD EPYC 9R45).", "Our DFT code, r²SCAN single point with band energies (8 atoms, 5×5×5 k-mesh, bands at 4 k-points): 28 s on 4 vCPUs (AMD EPYC 7R43).", "Our DFT code, r²SCAN DFPT Γ-point phonons, permittivity and Born charges with their ground state (8 atoms, 128 k-points, 9×9×9 k-mesh for the density and further k-points of its own for the field's response): 85 s on 16 vCPUs (Intel Xeon).", "pydefect, finite-size charge corrections, 42 runs: 2 to 3 s each on 4 vCPUs (AMD EPYC), summing to 1.8 min.", "Its runs, timed or not, include those on the perfect crystal, and any on an element, but not those behind its hull of competing phases."]}}